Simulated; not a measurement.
{"formula": "Pd7AuP2", "space_group": "I4/mmm", "property": "optical response and colour of a metal", "method": {"name": "r²SCAN", "program": "dft", "known_error": "In our tests on 21 metals, its reflectance near 633 nm missed the measured one by 4 percentage points in the median, but by 19 to 28 in copper, TiN and AuAl₂, and in an earlier test by 38 in VN."}, "notes": ["The spectrum is that of independent particles, without local fields or spin–orbit coupling. The free electrons' damping isn't calculated, but taken as 0.1 eV. The transitions between bands are smeared by 0.1 eV, and their lifetimes, which would smooth peaks and dips, are left out.", "A reflectance is a flat surface's at normal incidence, and the colour is that of its mirror reflection in daylight. They and ε are means over polarisations. The film is free-standing and has that mean ε, and the sunlight is AM1.5G. The sphere is far smaller than the wavelength, and a value for a range is a mean over photon energy.", "The lowest plasmon is taken as the first energy at which ε₁ rises through zero with an ε₂ under 2, or under 5 if that zero is sharp."], "structure": {"cell": {"a": 3.956, "c": 19.579}, "sites": [["Pd", "2a", 0, 0, 0], ["Pd", "4d", 0, 0.5, 0.25], ["Pd", "8g", 0, 0.5, 0.1063], ["Au", "2b", 0, 0, 0.5], ["P", "4e", 0, 0, 0.1721]], "relaxed_in": "r²SCAN", "starting_structure": "a calculated one from the Alexandria database"}, "values": {"unscreened_plasma_energy_of_free_electrons_eV": 4.5, "least_unscreened_plasma_energy_over_polarisations_eV": 4.34, "polarisation_of_plasmon_and_onset": "none, as they are those of the mean ε", "lowest_plasmon_eV": null, "interband_onset_eV": null, "reflectance_percent": {"450 nm": 50, "550 nm": 47, "633 nm": 55, "650 nm": 56}, "permittivity_at_633_nm": {"ε1": -4.1, "ε2": 14}, "interband_ε2": {"0.5 eV": 75, "0.75 eV": 44, "1 eV": 35, "1.25 eV": 25, "1.5 eV": 17, "2 eV": 14, "3 eV": 12, "5 eV": 5.6}, "plasmonic_quality_−ε1/ε2_at_633_nm": 0.29, "colour_CIELAB": {"L*": 75, "a*": 5, "b*": 0, "C*": 5}, "sunlight_absorbed_by_an_opaque_piece_percent": 39, "daylight_through_a_10_nm_film_percent": 32, "width_of_hyperbolic_range_eV": 0.0, "absorption_of_a_small_sphere_in_water_um2_per_um3": {"400 to 700 nm": 19, "700 to 1350 nm": 5.9}, "mean_interband_ε2_from_800_to_2500_nm": 36}, "ground_state": {"method": "r²SCAN", "program": "dft", "energy_above_hull_meV_per_atom": 42, "magnetic_order": "none"}, "notes_on_the_results": {"notes": ["The free electrons' plasma energy is 4.50 eV (4.6 across c and 4.3 along c). The mean ε₁ first rises through zero at 2.31 eV, but with an ε₂ of 13 that is too damped to count as a plasmon. The mean ε has no plasmon up to 24 eV.", "The mean ε₂ of the transitions between bands is already over 1 at 0.3 eV, the lowest energy that is looked at, so no onset is given.", "At 633 nm, depending on the polarisation, it reflects 57% across c and 51% along c, a contrast of 6 points.", "The absorption of a small sphere of it in water has no strong, clear peak between 0.5 and 5 eV, but rises to 79 μm² per μm³ by 5 eV. The sphere's plasmon needs ε₁ near −3.5 and a small ε₂.", "From 6.07 eV to 6.44 eV, ε₁ is negative for one polarisation and positive for another, and that is the widest of several such stretches. But to count as hyperbolic it has to be larger in size than ε₂ in both, and no such range is 0.05 eV wide. Within that stretch it comes nearest at 6.20 eV, where ε is 0.29 + 3.8i across c and −0.30 + 3.9i along c."]}, "run_times": {"this_property": ["r²SCAN single point with independent-particle optics (10 atoms, 512 k-points, 162 bands, k·p interpolation between the k-points): 89 s on 4 vCPUs (AMD EPYC)."]}}